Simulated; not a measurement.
{"formula": "CuTe2", "space_group": "Pa-3", "property": "plasma frequency and Fermi velocity", "method": {"name": "r²SCAN", "program": "The DFT code and BoltzTraP2 26.3.1", "known_error": "In our tests on 28 metals, its plasma frequencies missed the measured ones by 13% in the median and were mostly too high, most of all in the magnets Fe and FeSn, at 1.7 and 2.6 times the measured."}, "notes": ["BoltzTraP2 interpolated the bands from 121 irreducible k-points. The sums over the Fermi surface are at 300 K, without spin–orbit coupling. The plasma frequency is Drude's, unscreened. All electrons are taken to have one mean free path λ, which isn't calculated. Correlations that make electrons heavier are left out.", "The remaining notes are on the crystal's structure and ground state.", "A real form can lie above another if it is made at high pressure or temperature. DFT can also misrank two forms, as r²SCAN puts rutile above anatase, and hcp Co above bcc."], "caution": "The crystal's structure or ground state is in some doubt; see the notes after the results.", "values": {"plasma_frequency_eV": 3.26, "rms_fermi_velocity_1e5_m_per_s": 4.1, "resistivity_times_mean_free_path_1e-16_ohm_m2": 20.3}, "structure": {"cell": {"a": 6.638}, "sites": [["Cu", "4a", 0, 0, 0], ["Te", "8c", 0.3792, 0.3792, 0.3792]], "relaxed_in": "r²SCAN", "starting_structure": "a calculated one from the Materials Project"}, "ground_state": {"method": "r²SCAN", "program": "dft", "energy_above_hull_meV_per_atom": 56, "magnetic_order": "none"}, "notes_on_the_results": {"notes": ["On their own k-mesh, these sums have 0.59 states per eV and atom at the Fermi level.", "The remaining notes are on the crystal's structure and ground state.", "Another structure of this formula, one built by analogy with a form of AuTe₂, in space group P2/c, lies 20 meV per atom below the crystal."]}, "run_times": {"this_property": ["r²SCAN single point with band energies (12 atoms, 250 k-points, bands at 22 k-points): 21 s on 4 vCPUs (AMD EPYC).", "r²SCAN single point with band energies, 4 runs (12 atoms, 250 k-points): from 11 s (bands at 48 k-points) to 20 s (bands at 320 k-points) on 16 vCPUs (AMD EPYC), summing to 59 s.", "BoltzTraP2, band interpolation and Boltzmann transport, 3 runs (12 atoms, 5 bands): from 4 s (22 irreducible k-points) to 5 s (121 irreducible k-points) on 4 vCPUs (AMD EPYC), summing to 13 s.", "Together these used 18 vCPU-minutes."]}}